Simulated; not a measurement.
{"formula": "Cs2NaCrBr6", "space_group": "P-3m1", "property": "electric field gradients and quadrupole couplings", "method": {"name": "r²SCAN+U+rVV10 (U = 1 eV on Cr)", "program": "dft", "known_error": "In our tests on 74 crystals, none a known magnet or with a U, 83 quadrupole couplings lay typically 10% from the measured ones, but small ones can be far off, and in four salts with nearly degenerate d orbitals Fe's Mössbauer splittings were mostly 1.6 to 3 times too large."}, "notes": ["The gradients are for atoms at rest. Vzz is the tensor's principal value of largest size. A coupling is the size of eQVzz/h, for the isotope's tabulated quadrupole moment Q (Stone, IAEA, INDC(NDS)-0833, 2021).", "The gradients are those of the magnetic state, whose order, uneven filling of the orbitals or slight distortion can give a site a gradient or an asymmetry that the structure's symmetry forbids. Where it makes a site's atoms differ, the largest is given. An NQR line leaves out the hyperfine field of that order, which would split it.", "The remaining notes are on the crystal's structure and ground state.", "In our tests on five chlorides and bromides, the gap in r²SCAN with a U was up to 1.5 eV too narrow.", "r²SCAN+U+rVV10 can choose the wrong magnetic order, or give one to a crystal that really has none."], "structure": {"cell": {"a": 7.485, "c": 6.69}, "sites": [["Cs", "2d", "1/3", "2/3", 0.2581], ["Na", "1a", 0, 0, 0], ["Cr", "1b", 0, 0, 0.5], ["Br", "6i", 0.1616, 0.8384, 0.7154]], "relaxed_in": "r²SCAN+U+rVV10 (U = 1 eV on Cr)", "starting_structure": "a calculated one, made by putting other elements into a structure from the Materials Project or the Crystallography Open Database and relaxing it with the learned potential PET-OMat"}, "values": {"sites": {"Cs": {"Vzz_1e21_V_per_m2": 4.3, "asymmetry": 0.0, "isotope": "133Cs", "quadrupole_coupling_size_MHz": 0.357, "highest_NQR_line_MHz": 0.076}, "Na": {"Vzz_1e21_V_per_m2": -0.32, "asymmetry": 0.0, "isotope": "23Na", "quadrupole_coupling_size_MHz": 0.816, "highest_NQR_line_MHz": 0.408}, "Cr": {"Vzz_1e21_V_per_m2": 0.079, "asymmetry": 0.08, "isotope": "53Cr", "quadrupole_coupling_size_MHz": 0.288, "highest_NQR_line_MHz": 0.144}, "Br": {"Vzz_1e21_V_per_m2": 25.1, "asymmetry": 0.12, "Vzz_axis": "towards a neighbouring Cr", "isotope": "79Br", "quadrupole_coupling_size_MHz": 187, "highest_NQR_line_MHz": 93.9}}}, "ground_state": {"method": "r²SCAN+U+rVV10", "program": "dft", "energy_above_hull_meV_per_atom": 6, "magnetic_order": "antiferromagnetic"}, "notes_on_the_results": {"notes": ["Among the atoms of Br, Vzz lies along 3 different directions.", "By Löwdin's projections, Br's p orbital along the axis of Vzz holds 1.69 electrons, and the two across it 1.88 each on average. These counts move charge from anions to cations, so they compare only between sites with like neighbours, and to about 0.03 electron. In our tests an imbalance of under 0.2 electron followed the gradient poorly."]}, "run_times": {"this_property": ["r²SCAN+U+rVV10 single point with electric field gradients (20 atoms, 72 k-points, spin-polarised): 52 s on 16 vCPUs (Intel Xeon).", "r²SCAN+U+rVV10 single point (20 atoms, 72 k-points, spin-polarised): 60 s on 16 vCPUs (Intel Xeon).", "Together these used 30 vCPU-minutes."]}}